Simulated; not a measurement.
{"material": "amorphous SiTiO₄ on GaN", "family": "amorphous insulators on GaN and silicon carbide", "design": {"channel": "GaN", "host": "Si", "guest": "Ti", "share": 0.5, "nitrogen": 0}, "what": "one periodic stack of amorphous SiTiO₄ and GaN(0001), with two interfaces", "formula": "Ga120Ti19H18N120O85Si19", "method": "Quenched from the melt with the learned potential PET-MAD, and partly relaxed in r²SCAN with the channel's inner planes held. The barriers use this stack's line-up, HSE06 edges for the channel, and dielectric-dependent PBE0 edges for the vibrating glass. The channel is two mirrored halves, whose backs are capped with hydrogen and face each other across a gap.", "check_against_measurements": {"summary": "Barriers for holes were compared with 18 photoemission values from three groups, mostly of simple oxides on GaN. A change of insulator within one group's values was 0.63 eV off, against 1.03 eV for predicting no change, but among the metal oxides alone it was hardly better than predicting no change. Barriers for electrons failed the same check (1.6 eV off, no better than no change), and oxynitrides, the interface's own dipole and the other properties are unchecked.", "properties": {"barrier for holes": {"bar": "missed, with an error in a change of 0.63 eV, where 0.5 was allowed and predicting no change gives 1.03", "least_change_taken_as_resolved": "0.65 eV"}}, "failed": {"barrier for electrons": "an error in a change of 1.63 eV, against a bar of 0.50 and 1.60 for predicting no change"}}, "known_limit": "Against 12 measured cases on GaN and SiC, ten of this method's conduction edges were within about 0.8 eV, as often high as low. MgO's was about 3 eV too low, and that of an oxide of Al and Ti 1.5 eV too high. So a change in the barrier for electrons between insulators was no better than predicting none.", "caveats": ["By our own rule, a cell is partly crystallised if its cations' strongest Bragg peak is over half a perfect crystal's. Glassy ones have 0.15 to 0.4 of it, and some lie between.", "The hybrid's gaps of these glasses can miss those of real films by about 2 eV either way. Silica's is 9.9 eV against a measured 8.9 (Afanas'ev and Stesmans, 2000), and MgO's barriers on GaN are 2.3 eV for holes and 0.1 for electrons, against a measured 1.2 and 2.8 (Supardan and colleagues, 2019)."], "against_photoemission": "This very pair wasn't compared. In the check's SiO₂ on GaN, the barrier for holes is within 0.1 eV of the median of 2 series of measurements (whose values span 1.2 eV). In the check's TiO₂ on GaN, the insulator's conduction edge over the channel's valence edge is 0.53 eV above one group's measured value, and the barrier for holes is 0.34 eV above one group's measured value. This design may miss by another amount.", "quench_ps": 13.8, "partly_crystallised": false, "strongest_bragg_peak_of_the_cations": 0.292, "barriers_ev": {"electrons": 2.411, "holes": 1.014}, "r2scan_gap_at_one_k_point_ev": 1.214, "largest_force_left_ev_angstrom": 0.074, "structure_from_learned_potential": {"lattice_angstrom": [[9.567, 5.524, 0.0], [-9.567, 5.524, 0.0], [0.0, 0.0, 46.867]], "sites_fractional": [["Ga", 0.9972, 0.4994, 0.5987], ["Ga", 0.1688, 0.8372, 0.5972], ["Ga", 0.0009, 0.0, 0.599], ["Ga", 0.1658, 0.3373, 0.5999], ["Ga", 0.3389, 0.6685, 0.5984], ["Ga", 0.3316, 0.1654, 0.6011], ["Ga", 0.4957, 0.4937, 0.5997], ["Ga", 0.6647, 0.8405, 0.5965], ["Ga", 0.4985, 0.008, 0.5968], ["Ga", 0.6632, 0.3292, 0.5926], ["Ga", 0.831, 0.6667, 0.5909], ["Ga", 0.8388, 0.1704, 0.5959], ["N", 0.1682, 0.6674, 0.5868], ["N", 0.3298, 0.0032, 0.5834], ["N", 0.1644, 0.1685, 0.5861], ["N", 0.3349, 0.5004, 0.5849], ["N", 0.4983, 0.8393, 0.5842], ["N", 0.4941, 0.3291, 0.5843], ["N", 0.662, 0.6671, 0.5865], ["N", 0.8363, 0.9993, 0.5838], ["N", 0.6713, 0.1651, 0.5827], ["N", 0.8351, 0.5033, 0.5828], ["N", 0.9981, 0.8334, 0.5842], ["N", 0.0036, 0.3392, 0.584], ["Ga", 0.1672, 0.6666, 0.5438], ["Ga", 0.3332, 0.0016, 0.5427], ["Ga", 0.167, 0.1675, 0.5441], ["Ga", 0.3329, 0.4994, 0.5435], ["Ga", 0.499, 0.8343, 0.5427], ["Ga", 0.4971, 0.3319, 0.5429], ["Ga", 0.6637, 0.6661, 0.5427], ["Ga", 0.8346, 0.0002, 0.5426], ["Ga", 0.6673, 0.1651, 0.5418], ["Ga", 0.8347, 0.4996, 0.5414], ["Ga", 0.0017, 0.8355, 0.5421], ["Ga", 0.0014, 0.3343, 0.5429], ["N", 0.0, 0.5, 0.5296], ["N", 0.1667, 0.8333, 0.5296], ["N", 0.0, 0.0, 0.5296], ["N", 0.1667, 0.3333, 0.5296], ["N", 0.3333, 0.6667, 0.5296], ["N", 0.3333, 0.1667, 0.5296], ["N", 0.5, 0.5, 0.5296], ["N", 0.6667, 0.8333, 0.5296], ["N", 0.5, 0.0, 0.5296], ["N", 0.6667, 0.3333, 0.5296], ["N", 0.8333, 0.6667, 0.5296], ["N", 0.8333, 0.1667, 0.5296], ["Ga", 0.0, 0.5, 0.4878], ["Ga", 0.1667, 0.8333, 0.4878], ["Ga", 0.0, 0.0, 0.4878], ["Ga", 0.1667, 0.3333, 0.4878], ["Ga", 0.3333, 0.6667, 0.4878], ["Ga", 0.3333, 0.1667, 0.4878], ["Ga", 0.5, 0.5, 0.4878], ["Ga", 0.6667, 0.8333, 0.4878], ["Ga", 0.5, 0.0, 0.4878], ["Ga", 0.6667, 0.3333, 0.4878], ["Ga", 0.8333, 0.6667, 0.4878], ["Ga", 0.8333, 0.1667, 0.4878], ["N", 0.1667, 0.6667, 0.4742], ["N", 0.3333, 1.0, 0.4742], ["N", 0.1667, 0.1667, 0.4742], ["N", 0.3333, 0.5, 0.4742], ["N", 0.5, 0.8333, 0.4742], ["N", 0.5, 0.3333, 0.4742], ["N", 0.6667, 0.6667, 0.4742], ["N", 0.8333, 1.0, 0.4742], ["N", 0.6667, 0.1667, 0.4742], ["N", 0.8333, 0.5, 0.4742], ["N", 0.0, 0.8333, 0.4742], ["N", 1.0, 0.3333, 0.4742], ["Ga", 0.1667, 0.6667, 0.4324], ["Ga", 0.3333, 1.0, 0.4324], ["Ga", 0.1667, 0.1667, 0.4324], ["Ga", 0.3333, 0.5, 0.4324], ["Ga", 0.5, 0.8333, 0.4324], ["Ga", 0.5, 0.3333, 0.4324], ["Ga", 0.6667, 0.6667, 0.4324], ["Ga", 0.8333, 1.0, 0.4324], ["Ga", 0.6667, 0.1667, 0.4324], ["Ga", 0.8333, 0.5, 0.4324], ["Ga", 0.0, 0.8333, 0.4324], ["Ga", 1.0, 0.3333, 0.4324], ["N", 0.0, 0.5, 0.4188], ["N", 0.1667, 0.8333, 0.4188], ["N", 0.0, 0.0, 0.4188], ["N", 0.1667, 0.3333, 0.4188], ["N", 0.3333, 0.6667, 0.4188], ["N", 0.3333, 0.1667, 0.4188], ["N", 0.5, 0.5, 0.4188], ["N", 0.6667, 0.8333, 0.4188], ["N", 0.5, 0.0, 0.4188], ["N", 0.6667, 0.3333, 0.4188], ["N", 0.8333, 0.6667, 0.4188], ["N", 0.8333, 0.1667, 0.4188], ["Ga", 0.0, 0.5, 0.377], ["Ga", 0.1667, 0.8333, 0.377], ["Ga", 0.0, 0.0, 0.377], ["Ga", 0.1667, 0.3333, 0.377], ["Ga", 0.3333, 0.6667, 0.377], ["Ga", 0.3333, 0.1667, 0.377], ["Ga", 0.5, 0.5, 0.377], ["Ga", 0.6667, 0.8333, 0.377], ["Ga", 0.5, 0.0, 0.377], ["Ga", 0.6667, 0.3333, 0.377], ["Ga", 0.8333, 0.6667, 0.377], ["Ga", 0.8333, 0.1667, 0.377], ["N", 0.1667, 0.6667, 0.3633], ["N", 0.3333, 1.0, 0.3633], ["N", 0.1667, 0.1667, 0.3633], ["N", 0.3333, 0.5, 0.3633], ["N", 0.5, 0.8333, 0.3633], ["N", 0.5, 0.3333, 0.3633], ["N", 0.6667, 0.6667, 0.3633], ["N", 0.8333, 1.0, 0.3633], ["N", 0.6667, 0.1667, 0.3633], ["N", 0.8333, 0.5, 0.3633], ["N", 0.0, 0.8333, 0.3633], ["N", 1.0, 0.3333, 0.3633], ["H", 0.3333, 1.0, 0.3416], ["H", 0.1667, 0.1667, 0.3416], ["H", 0.3333, 0.5, 0.3416], ["H", 0.5, 0.8333, 0.3416], ["H", 0.6667, 0.6667, 0.3416], ["H", 0.6667, 0.1667, 0.3416], ["H", 0.8333, 0.5, 0.3416], ["H", 0.0, 0.8333, 0.3416], ["H", 1.0, 0.3333, 0.3416], ["Ga", 0.9946, 0.505, 0.9994], ["Ga", 0.1635, 0.8313, 0.0064], ["Ga", 0.9943, 0.9978, 0.9984], ["Ga", 0.1671, 0.3326, 0.0008], ["Ga", 0.3294, 0.6605, 0.0], ["Ga", 0.3298, 0.1635, 0.0021], ["Ga", 0.4935, 0.4926, 0.9984], ["Ga", 0.6625, 0.8315, 0.0001], ["Ga", 0.4904, 0.9958, 0.9969], ["Ga", 0.664, 0.3354, 0.9991], ["Ga", 0.8271, 0.663, 0.0017], ["Ga", 0.8331, 0.1701, 0.9984], ["N", 0.1648, 0.6658, 0.0142], ["N", 0.3297, 0.9972, 0.0149], ["N", 0.1583, 0.1612, 0.0142], ["N", 0.3317, 0.4965, 0.0146], ["N", 0.495, 0.832, 0.0122], ["N", 0.4981, 0.3304, 0.0145], ["N", 0.6593, 0.6613, 0.0136], ["N", 0.83, 0.002, 0.0132], ["N", 0.6608, 0.1634, 0.011], ["N", 0.8286, 0.4991, 0.0154], ["N", 0.9956, 0.831, 0.0137], ["N", 0.001, 0.3395, 0.0127], ["Ga", 0.1664, 0.6649, 0.056], ["Ga", 0.3348, 0.001, 0.0563], ["Ga", 0.1651, 0.1657, 0.0554], ["Ga", 0.3338, 0.4992, 0.0555], ["Ga", 0.4994, 0.8336, 0.0545], ["Ga", 0.5009, 0.3342, 0.0553], ["Ga", 0.6646, 0.6652, 0.0552], ["Ga", 0.8332, 0.0008, 0.0548], ["Ga", 0.6658, 0.1663, 0.0539], ["Ga", 0.8326, 0.4995, 0.056], ["Ga", 0.9983, 0.8334, 0.056], ["Ga", 0.0003, 0.3342, 0.0548], ["N", 0.0, 0.5, 0.0691], ["N", 0.1667, 0.8333, 0.0691], ["N", 0.0, 0.0, 0.0691], ["N", 0.1667, 0.3333, 0.0691], ["N", 0.3333, 0.6667, 0.0691], ["N", 0.3333, 0.1667, 0.0691], ["N", 0.5, 0.5, 0.0691], ["N", 0.6667, 0.8333, 0.0691], ["N", 0.5, 0.0, 0.0691], ["N", 0.6667, 0.3333, 0.0691], ["N", 0.8333, 0.6667, 0.0691], ["N", 0.8333, 0.1667, 0.0691], ["Ga", 0.0, 0.5, 0.1108], ["Ga", 0.1667, 0.8333, 0.1108], ["Ga", 0.0, 0.0, 0.1108], ["Ga", 0.1667, 0.3333, 0.1108], ["Ga", 0.3333, 0.6667, 0.1108], ["Ga", 0.3333, 0.1667, 0.1108], ["Ga", 0.5, 0.5, 0.1108], ["Ga", 0.6667, 0.8333, 0.1108], ["Ga", 0.5, 0.0, 0.1108], ["Ga", 0.6667, 0.3333, 0.1108], ["Ga", 0.8333, 0.6667, 0.1108], ["Ga", 0.8333, 0.1667, 0.1108], ["N", 0.1667, 0.6667, 0.1245], ["N", 0.3333, 1.0, 0.1245], ["N", 0.1667, 0.1667, 0.1245], ["N", 0.3333, 0.5, 0.1245], ["N", 0.5, 0.8333, 0.1245], ["N", 0.5, 0.3333, 0.1245], ["N", 0.6667, 0.6667, 0.1245], ["N", 0.8333, 1.0, 0.1245], ["N", 0.6667, 0.1667, 0.1245], ["N", 0.8333, 0.5, 0.1245], ["N", 0.0, 0.8333, 0.1245], ["N", 1.0, 0.3333, 0.1245], ["Ga", 0.1667, 0.6667, 0.1662], ["Ga", 0.3333, 1.0, 0.1662], ["Ga", 0.1667, 0.1667, 0.1662], ["Ga", 0.3333, 0.5, 0.1662], ["Ga", 0.5, 0.8333, 0.1662], ["Ga", 0.5, 0.3333, 0.1662], ["Ga", 0.6667, 0.6667, 0.1662], ["Ga", 0.8333, 1.0, 0.1662], ["Ga", 0.6667, 0.1667, 0.1662], ["Ga", 0.8333, 0.5, 0.1662], ["Ga", 0.0, 0.8333, 0.1662], ["Ga", 1.0, 0.3333, 0.1662], ["N", 0.0, 0.5, 0.1799], ["N", 0.1667, 0.8333, 0.1799], ["N", 0.0, 0.0, 0.1799], ["N", 0.1667, 0.3333, 0.1799], ["N", 0.3333, 0.6667, 0.1799], ["N", 0.3333, 0.1667, 0.1799], ["N", 0.5, 0.5, 0.1799], ["N", 0.6667, 0.8333, 0.1799], ["N", 0.5, 0.0, 0.1799], ["N", 0.6667, 0.3333, 0.1799], ["N", 0.8333, 0.6667, 0.1799], ["N", 0.8333, 0.1667, 0.1799], ["Ga", 0.0, 0.5, 0.2217], ["Ga", 0.1667, 0.8333, 0.2217], ["Ga", 0.0, 0.0, 0.2217], ["Ga", 0.1667, 0.3333, 0.2217], ["Ga", 0.3333, 0.6667, 0.2217], ["Ga", 0.3333, 0.1667, 0.2217], ["Ga", 0.5, 0.5, 0.2217], ["Ga", 0.6667, 0.8333, 0.2217], ["Ga", 0.5, 0.0, 0.2217], ["Ga", 0.6667, 0.3333, 0.2217], ["Ga", 0.8333, 0.6667, 0.2217], ["Ga", 0.8333, 0.1667, 0.2217], ["N", 0.1667, 0.6667, 0.2353], ["N", 0.3333, 1.0, 0.2353], ["N", 0.1667, 0.1667, 0.2353], ["N", 0.3333, 0.5, 0.2353], ["N", 0.5, 0.8333, 0.2353], ["N", 0.5, 0.3333, 0.2353], ["N", 0.6667, 0.6667, 0.2353], ["N", 0.8333, 1.0, 0.2353], ["N", 0.6667, 0.1667, 0.2353], ["N", 0.8333, 0.5, 0.2353], ["N", 0.0, 0.8333, 0.2353], ["N", 1.0, 0.3333, 0.2353], ["H", 0.3333, 1.0, 0.2571], ["H", 0.1667, 0.1667, 0.2571], ["H", 0.3333, 0.5, 0.2571], ["H", 0.5, 0.8333, 0.2571], ["H", 0.6667, 0.6667, 0.2571], ["H", 0.6667, 0.1667, 0.2571], ["H", 0.8333, 0.5, 0.2571], ["H", 0.0, 0.8333, 0.2571], ["H", 1.0, 0.3333, 0.2571], ["O", 0.6663, 0.4379, 0.7302], ["O", 0.0729, 0.869, 0.779], ["Si", 0.4973, 0.6292, 0.8071], ["Si", 0.4126, 0.7112, 0.7294], ["O", 0.9589, 0.9476, 0.9607], ["O", 0.2033, 0.4056, 0.6898], ["O", 0.8289, 0.8249, 0.8611], ["O", 0.3567, 0.7937, 0.8684], ["O", 0.4146, 0.6941, 0.6944], ["Si", 0.7951, 0.511, 0.7541], ["O", 0.4168, 0.178, 0.7462], ["O", 0.0699, 0.4871, 0.8347], ["O", 0.5967, 0.5927, 0.8259], ["O", 0.3416, 0.9633, 0.7794], ["O", 0.0663, 0.8118, 0.8711], ["Ti", 0.0249, 0.2873, 0.9381], ["O", 0.8968, 0.6762, 0.7438], ["O", 0.6229, 0.6755, 0.6683], ["Ti", 0.0957, 0.1578, 0.7266], ["O", 0.955, 0.205, 0.8515], ["Si", 0.4435, 0.7594, 0.8921], ["O", 0.0273, 0.9729, 0.7341], ["Si", 0.2313, 0.611, 0.9329], ["O", 0.8012, 0.8194, 0.9147], ["O", 0.8231, 0.5178, 0.9143], ["O", 0.698, 0.3503, 0.6297], ["Ti", 0.2895, 0.8135, 0.6924], ["O", 0.9898, 0.1881, 0.9063], ["O", 0.152, 0.2489, 0.8129], ["O", 0.9742, 0.4776, 0.6378], ["O", 0.5922, 0.1886, 0.7847], ["O", 0.0684, 0.9917, 0.834], ["O", 0.6952, 0.3888, 0.9617], ["Ti", 0.8419, 0.0158, 0.6524], ["O", 0.1595, 0.1531, 0.6874], ["Ti", 0.7425, 0.5614, 0.8225], ["O", 0.6739, 0.8919, 0.635], ["Ti", 0.2805, 0.3242, 0.6685], ["Ti", 0.0332, 0.3139, 0.8204], ["O", 0.8755, 0.2462, 0.7986], ["Si", 0.3265, 0.2987, 0.9496], ["O", 0.5753, 0.7468, 0.8807], ["Ti", 0.7997, 0.3947, 0.6595], ["O", 0.8871, 0.1698, 0.6336], ["O", 0.4249, 0.5053, 0.7827], ["O", 0.3259, 0.0578, 0.8538], ["Si", 0.5292, 0.0923, 0.6639], ["O", 0.1653, 0.8853, 0.6341], ["Si", 0.193, 0.8359, 0.7904], ["O", 0.7208, 0.5003, 0.6716], ["O", 0.761, 0.0027, 0.8824], ["O", 0.2857, 0.603, 0.964], ["Si", 0.8769, 0.1655, 0.8816], ["O", 0.32, 0.1641, 0.9641], ["O", 0.7819, 0.0195, 0.6873], ["Si", 0.8269, 0.5263, 0.9486], ["Si", 0.3757, 0.915, 0.9292], ["Si", 0.274, 0.4459, 0.7672], ["O", 0.8517, 0.4004, 0.755], ["Si", 0.4267, 0.1313, 0.7798], ["O", 0.558, 0.2862, 0.8905], ["Ti", 0.1619, 0.0023, 0.6595], ["O", 0.2092, 0.8063, 0.8244], ["O", 0.4666, 0.1651, 0.6843], ["O", 0.2156, 0.295, 0.7504], ["O", 0.9087, 0.7184, 0.824], ["O", 0.4503, 0.4467, 0.9608], ["Si", 0.6804, 0.8692, 0.7659], ["Ti", 0.7433, 0.3842, 0.8859], ["Ti", 0.522, 0.7667, 0.663], ["O", 0.6774, 0.8153, 0.9621], ["O", 0.7535, 0.4535, 0.8506], ["Ti", 0.2025, 0.6186, 0.8134], ["O", 0.7338, 0.5117, 0.7854], ["O", 0.9541, 0.1939, 0.7247], ["O", 0.2046, 0.9157, 0.6885], ["O", 0.3983, 0.6824, 0.6358], ["O", 0.182, 0.3754, 0.6388], ["Ti", 0.1026, 0.4617, 0.6685], ["O", 0.3581, 0.1916, 0.8009], ["O", 0.3709, 0.6365, 0.8225], ["O", 0.9285, 0.3649, 0.6868], ["O", 0.5735, 0.7884, 0.7389], ["O", 0.7241, 0.0313, 0.7625], ["O", 0.3176, 0.2709, 0.8608], ["O", 0.1619, 0.4549, 0.7879], ["O", 0.495, 0.888, 0.9148], ["Ti", 0.2331, 0.1611, 0.8302], ["O", 0.3378, 0.8089, 0.7286], ["Ti", 0.8083, 0.1859, 0.7045], ["O", 0.6988, 0.1912, 0.6689], ["Si", 0.9722, 0.8413, 0.8484], ["O", 0.4532, 0.4032, 0.6887], ["O", 0.3149, 0.2686, 0.916], ["Ti", 0.7566, 0.2143, 0.7713], ["O", 0.4306, 0.9797, 0.9602], ["O", 0.9728, 0.563, 0.9639], ["O", 0.8081, 0.2628, 0.8874], ["O", 0.4705, 0.9264, 0.6724], ["O", 0.6665, 0.1881, 0.7244], ["Si", 0.7415, 0.8489, 0.8855], ["Si", 0.5802, 0.5121, 0.6677], ["O", 0.1691, 0.6879, 0.779], ["Ti", 0.2546, 0.8836, 0.8662], ["O", 0.1753, 0.2974, 0.9602], ["Si", 0.8134, 0.8206, 0.9487], ["O", 0.4865, 0.453, 0.6378], ["O", 0.3097, 0.5601, 0.7416], ["O", 0.1665, 0.642, 0.6767], ["O", 0.5912, 0.7857, 0.7935], ["O", 0.0856, 0.4652, 0.9269], ["O", 0.8748, 0.212, 0.9604], ["O", 0.2308, 0.7594, 0.9301], ["O", 0.8127, 0.8422, 0.7652], ["O", 0.3334, 0.9979, 0.9051], ["Si", 0.951, 0.8358, 0.756], ["O", 0.8133, 0.6699, 0.9593], ["Ti", 0.3725, 0.1902, 0.8881], ["Ti", 0.5425, 0.2611, 0.7194], ["O", 0.4873, 0.0831, 0.6308], ["O", 0.2796, 0.1692, 0.6397], ["O", 0.9829, 0.9753, 0.6402], ["O", 0.3361, 0.6142, 0.9079]]}, "structure_after_r2scan": {"lattice_angstrom": [[9.567, 5.524, 0.0], [-9.567, 5.524, 0.0], [0.0, 0.0, 46.867]], "sites_fractional": [["Ga", 0.9999, 0.4997, 0.5996], ["Ga", 0.1712, 0.8368, 0.5982], ["Ga", 0.004, 0.0005, 0.5994], ["Ga", 0.1684, 0.3374, 0.6005], ["Ga", 0.3414, 0.6681, 0.5993], ["Ga", 0.3336, 0.1661, 0.6015], ["Ga", 0.4996, 0.495, 0.5993], ["Ga", 0.6669, 0.841, 0.5973], ["Ga", 0.5018, 0.0081, 0.5978], ["Ga", 0.6654, 0.3296, 0.5939], ["Ga", 0.834, 0.668, 0.5916], ["Ga", 0.8406, 0.1714, 0.5967], ["N", 0.1707, 0.6675, 0.5869], ["N", 0.3331, 0.0038, 0.5842], ["N", 0.1672, 0.1691, 0.5863], ["N", 0.3373, 0.5006, 0.5851], ["N", 0.5004, 0.8391, 0.5846], ["N", 0.497, 0.3288, 0.5843], ["N", 0.6653, 0.6688, 0.5861], ["N", 0.8386, 0.0002, 0.5842], ["N", 0.6727, 0.1653, 0.5829], ["N", 0.8371, 0.5035, 0.5835], ["N", 0.0015, 0.8344, 0.5845], ["N", 0.006, 0.3396, 0.5844], ["Ga", 0.1675, 0.6666, 0.5442], ["Ga", 0.3337, 0.0017, 0.5433], ["Ga", 0.1673, 0.1678, 0.5443], ["Ga", 0.333, 0.4995, 0.5437], ["Ga", 0.4992, 0.8344, 0.5432], ["Ga", 0.4976, 0.3316, 0.5431], ["Ga", 0.6643, 0.6666, 0.5429], ["Ga", 0.8347, 0.0004, 0.543], ["Ga", 0.6673, 0.1651, 0.5422], ["Ga", 0.8349, 0.4995, 0.5419], ["Ga", 0.002, 0.8357, 0.5425], ["Ga", 0.0017, 0.3344, 0.5433], ["N", 0.0, 0.5, 0.5296], ["N", 0.1667, 0.8333, 0.5296], ["N", 0.0, 0.0, 0.5296], ["N", 0.1667, 0.3333, 0.5296], ["N", 0.3333, 0.6667, 0.5296], ["N", 0.3333, 0.1667, 0.5296], ["N", 0.5, 0.5, 0.5296], ["N", 0.6667, 0.8333, 0.5296], ["N", 0.5, 0.0, 0.5296], ["N", 0.6667, 0.3333, 0.5296], ["N", 0.8333, 0.6667, 0.5296], ["N", 0.8333, 0.1667, 0.5296], ["Ga", 0.0, 0.5, 0.4878], ["Ga", 0.1667, 0.8333, 0.4878], ["Ga", 0.0, 0.0, 0.4878], ["Ga", 0.1667, 0.3333, 0.4878], ["Ga", 0.3333, 0.6667, 0.4878], ["Ga", 0.3333, 0.1667, 0.4878], ["Ga", 0.5, 0.5, 0.4878], ["Ga", 0.6667, 0.8333, 0.4878], ["Ga", 0.5, 0.0, 0.4878], ["Ga", 0.6667, 0.3333, 0.4878], ["Ga", 0.8333, 0.6667, 0.4878], ["Ga", 0.8333, 0.1667, 0.4878], ["N", 0.1667, 0.6667, 0.4742], ["N", 0.3333, 1.0, 0.4742], ["N", 0.1667, 0.1667, 0.4742], ["N", 0.3333, 0.5, 0.4742], ["N", 0.5, 0.8333, 0.4742], ["N", 0.5, 0.3333, 0.4742], ["N", 0.6667, 0.6667, 0.4742], ["N", 0.8333, 1.0, 0.4742], ["N", 0.6667, 0.1667, 0.4742], ["N", 0.8333, 0.5, 0.4742], ["N", 0.0, 0.8333, 0.4742], ["N", 1.0, 0.3333, 0.4742], ["Ga", 0.1667, 0.6667, 0.4324], ["Ga", 0.3333, 1.0, 0.4324], ["Ga", 0.1667, 0.1667, 0.4324], ["Ga", 0.3333, 0.5, 0.4324], ["Ga", 0.5, 0.8333, 0.4324], ["Ga", 0.5, 0.3333, 0.4324], ["Ga", 0.6667, 0.6667, 0.4324], ["Ga", 0.8333, 1.0, 0.4324], ["Ga", 0.6667, 0.1667, 0.4324], ["Ga", 0.8333, 0.5, 0.4324], ["Ga", 0.0, 0.8333, 0.4324], ["Ga", 1.0, 0.3333, 0.4324], ["N", 0.0, 0.5, 0.4188], ["N", 0.1667, 0.8333, 0.4188], ["N", 0.0, 0.0, 0.4188], ["N", 0.1667, 0.3333, 0.4188], ["N", 0.3333, 0.6667, 0.4188], ["N", 0.3333, 0.1667, 0.4188], ["N", 0.5, 0.5, 0.4188], ["N", 0.6667, 0.8333, 0.4188], ["N", 0.5, 0.0, 0.4188], ["N", 0.6667, 0.3333, 0.4188], ["N", 0.8333, 0.6667, 0.4188], ["N", 0.8333, 0.1667, 0.4188], ["Ga", 0.0, 0.5, 0.377], ["Ga", 0.1667, 0.8333, 0.377], ["Ga", 0.0, 0.0, 0.377], ["Ga", 0.1667, 0.3333, 0.377], ["Ga", 0.3333, 0.6667, 0.377], ["Ga", 0.3333, 0.1667, 0.377], ["Ga", 0.5, 0.5, 0.377], ["Ga", 0.6667, 0.8333, 0.377], ["Ga", 0.5, 0.0, 0.377], ["Ga", 0.6667, 0.3333, 0.377], ["Ga", 0.8333, 0.6667, 0.377], ["Ga", 0.8333, 0.1667, 0.377], ["N", 0.1667, 0.6667, 0.3633], ["N", 0.3333, 1.0, 0.3633], ["N", 0.1667, 0.1667, 0.3633], ["N", 0.3333, 0.5, 0.3633], ["N", 0.5, 0.8333, 0.3633], ["N", 0.5, 0.3333, 0.3633], ["N", 0.6667, 0.6667, 0.3633], ["N", 0.8333, 1.0, 0.3633], ["N", 0.6667, 0.1667, 0.3633], ["N", 0.8333, 0.5, 0.3633], ["N", 0.0, 0.8333, 0.3633], ["N", 1.0, 0.3333, 0.3633], ["H", 0.3333, 1.0, 0.3416], ["H", 0.1667, 0.1667, 0.3416], ["H", 0.3333, 0.5, 0.3416], ["H", 0.5, 0.8333, 0.3416], ["H", 0.6667, 0.6667, 0.3416], ["H", 0.6667, 0.1667, 0.3416], ["H", 0.8333, 0.5, 0.3416], ["H", 0.0, 0.8333, 0.3416], ["H", 1.0, 0.3333, 0.3416], ["Ga", 0.9969, 0.5058, 0.9995], ["Ga", 0.1656, 0.8325, 0.0058], ["Ga", 0.9952, 0.9978, 0.9988], ["Ga", 0.1692, 0.3342, 0.0005], ["Ga", 0.33, 0.6602, 0.0006], ["Ga", 0.3308, 0.164, 0.0027], ["Ga", 0.4954, 0.4928, 0.999], ["Ga", 0.6642, 0.8314, 0.0001], ["Ga", 0.4915, 0.9958, 0.9975], ["Ga", 0.6656, 0.3359, 0.9993], ["Ga", 0.8288, 0.6631, 0.0018], ["Ga", 0.8352, 0.1702, 0.9986], ["N", 0.166, 0.667, 0.0145], ["N", 0.3312, 0.998, 0.0152], ["N", 0.1592, 0.1623, 0.0143], ["N", 0.3337, 0.4967, 0.0149], ["N", 0.4965, 0.8317, 0.0124], ["N", 0.5, 0.3307, 0.0148], ["N", 0.6614, 0.6616, 0.0138], ["N", 0.831, 0.0019, 0.0135], ["N", 0.6627, 0.1638, 0.0111], ["N", 0.8304, 0.4997, 0.0155], ["N", 0.9973, 0.8312, 0.0138], ["N", 0.003, 0.34, 0.0128], ["Ga", 0.1664, 0.6653, 0.056], ["Ga", 0.3346, 0.0009, 0.0563], ["Ga", 0.165, 0.166, 0.0554], ["Ga", 0.3338, 0.499, 0.0556], ["Ga", 0.4997, 0.8335, 0.0545], ["Ga", 0.5012, 0.3343, 0.0554], ["Ga", 0.6649, 0.6651, 0.0551], ["Ga", 0.8332, 0.0008, 0.0548], ["Ga", 0.6661, 0.1664, 0.0539], ["Ga", 0.8327, 0.4996, 0.0559], ["Ga", 0.9986, 0.8334, 0.0559], ["Ga", 0.0007, 0.3345, 0.0546], ["N", 0.0, 0.5, 0.0691], ["N", 0.1667, 0.8333, 0.0691], ["N", 0.0, 0.0, 0.0691], ["N", 0.1667, 0.3333, 0.0691], ["N", 0.3333, 0.6667, 0.0691], ["N", 0.3333, 0.1667, 0.0691], ["N", 0.5, 0.5, 0.0691], ["N", 0.6667, 0.8333, 0.0691], ["N", 0.5, 0.0, 0.0691], ["N", 0.6667, 0.3333, 0.0691], ["N", 0.8333, 0.6667, 0.0691], ["N", 0.8333, 0.1667, 0.0691], ["Ga", 0.0, 0.5, 0.1108], ["Ga", 0.1667, 0.8333, 0.1108], ["Ga", 0.0, 0.0, 0.1108], ["Ga", 0.1667, 0.3333, 0.1108], ["Ga", 0.3333, 0.6667, 0.1108], ["Ga", 0.3333, 0.1667, 0.1108], ["Ga", 0.5, 0.5, 0.1108], ["Ga", 0.6667, 0.8333, 0.1108], ["Ga", 0.5, 0.0, 0.1108], ["Ga", 0.6667, 0.3333, 0.1108], ["Ga", 0.8333, 0.6667, 0.1108], ["Ga", 0.8333, 0.1667, 0.1108], ["N", 0.1667, 0.6667, 0.1245], ["N", 0.3333, 1.0, 0.1245], ["N", 0.1667, 0.1667, 0.1245], ["N", 0.3333, 0.5, 0.1245], ["N", 0.5, 0.8333, 0.1245], ["N", 0.5, 0.3333, 0.1245], ["N", 0.6667, 0.6667, 0.1245], ["N", 0.8333, 1.0, 0.1245], ["N", 0.6667, 0.1667, 0.1245], ["N", 0.8333, 0.5, 0.1245], ["N", 0.0, 0.8333, 0.1245], ["N", 1.0, 0.3333, 0.1245], ["Ga", 0.1667, 0.6667, 0.1662], ["Ga", 0.3333, 1.0, 0.1662], ["Ga", 0.1667, 0.1667, 0.1662], ["Ga", 0.3333, 0.5, 0.1662], ["Ga", 0.5, 0.8333, 0.1662], ["Ga", 0.5, 0.3333, 0.1662], ["Ga", 0.6667, 0.6667, 0.1662], ["Ga", 0.8333, 1.0, 0.1662], ["Ga", 0.6667, 0.1667, 0.1662], ["Ga", 0.8333, 0.5, 0.1662], ["Ga", 0.0, 0.8333, 0.1662], ["Ga", 1.0, 0.3333, 0.1662], ["N", 0.0, 0.5, 0.1799], ["N", 0.1667, 0.8333, 0.1799], ["N", 0.0, 0.0, 0.1799], ["N", 0.1667, 0.3333, 0.1799], ["N", 0.3333, 0.6667, 0.1799], ["N", 0.3333, 0.1667, 0.1799], ["N", 0.5, 0.5, 0.1799], ["N", 0.6667, 0.8333, 0.1799], ["N", 0.5, 0.0, 0.1799], ["N", 0.6667, 0.3333, 0.1799], ["N", 0.8333, 0.6667, 0.1799], ["N", 0.8333, 0.1667, 0.1799], ["Ga", 0.0, 0.5, 0.2217], ["Ga", 0.1667, 0.8333, 0.2217], ["Ga", 0.0, 0.0, 0.2217], ["Ga", 0.1667, 0.3333, 0.2217], ["Ga", 0.3333, 0.6667, 0.2217], ["Ga", 0.3333, 0.1667, 0.2217], ["Ga", 0.5, 0.5, 0.2217], ["Ga", 0.6667, 0.8333, 0.2217], ["Ga", 0.5, 0.0, 0.2217], ["Ga", 0.6667, 0.3333, 0.2217], ["Ga", 0.8333, 0.6667, 0.2217], ["Ga", 0.8333, 0.1667, 0.2217], ["N", 0.1667, 0.6667, 0.2353], ["N", 0.3333, 1.0, 0.2353], ["N", 0.1667, 0.1667, 0.2353], ["N", 0.3333, 0.5, 0.2353], ["N", 0.5, 0.8333, 0.2353], ["N", 0.5, 0.3333, 0.2353], ["N", 0.6667, 0.6667, 0.2353], ["N", 0.8333, 1.0, 0.2353], ["N", 0.6667, 0.1667, 0.2353], ["N", 0.8333, 0.5, 0.2353], ["N", 0.0, 0.8333, 0.2353], ["N", 1.0, 0.3333, 0.2353], ["H", 0.3333, 1.0, 0.2571], ["H", 0.1667, 0.1667, 0.2571], ["H", 0.3333, 0.5, 0.2571], ["H", 0.5, 0.8333, 0.2571], ["H", 0.6667, 0.6667, 0.2571], ["H", 0.6667, 0.1667, 0.2571], ["H", 0.8333, 0.5, 0.2571], ["H", 0.0, 0.8333, 0.2571], ["H", 1.0, 0.3333, 0.2571], ["O", 0.6792, 0.4215, 0.7306], ["O", 0.0798, 0.8525, 0.7802], ["Si", 0.5077, 0.6168, 0.8086], ["Si", 0.4222, 0.7017, 0.7306], ["O", 0.9584, 0.9457, 0.9613], ["O", 0.2084, 0.4021, 0.6906], ["O", 0.8397, 0.8368, 0.8612], ["O", 0.3553, 0.7823, 0.8705], ["O", 0.4247, 0.6862, 0.6955], ["Si", 0.8105, 0.4979, 0.7542], ["O", 0.4282, 0.163, 0.7481], ["O", 0.0854, 0.4777, 0.8368], ["O", 0.6038, 0.5768, 0.8278], ["O", 0.3523, 0.9558, 0.7834], ["O", 0.069, 0.8105, 0.8728], ["Ti", 0.0286, 0.2843, 0.9379], ["O", 0.9115, 0.663, 0.7435], ["O", 0.6321, 0.6743, 0.6688], ["Ti", 0.1075, 0.1477, 0.7282], ["O", 0.9631, 0.1958, 0.8527], ["Si", 0.4477, 0.7542, 0.8937], ["O", 0.0382, 0.9627, 0.7356], ["Si", 0.2312, 0.6048, 0.9336], ["O", 0.8047, 0.8166, 0.9148], ["O", 0.8251, 0.5162, 0.9143], ["O", 0.7055, 0.3378, 0.6306], ["Ti", 0.3013, 0.8123, 0.6942], ["O", 0.9972, 0.1788, 0.9072], ["O", 0.167, 0.2426, 0.8141], ["O", 0.9839, 0.4813, 0.6387], ["O", 0.6085, 0.1768, 0.7856], ["O", 0.0822, 0.9844, 0.8337], ["O", 0.6974, 0.3881, 0.962], ["Ti", 0.8485, 0.0152, 0.652], ["O", 0.1689, 0.1487, 0.6887], ["Ti", 0.7508, 0.5487, 0.8227], ["O", 0.6763, 0.8876, 0.6359], ["Ti", 0.2847, 0.3195, 0.6695], ["Ti", 0.0468, 0.3047, 0.8219], ["O", 0.8864, 0.2389, 0.8007], ["Si", 0.3308, 0.2978, 0.9497], ["O", 0.5799, 0.7442, 0.8817], ["Ti", 0.8085, 0.3911, 0.6603], ["O", 0.8897, 0.1714, 0.6342], ["O", 0.4345, 0.4947, 0.7841], ["O", 0.3381, 0.0501, 0.8546], ["Si", 0.5423, 0.0879, 0.6659], ["O", 0.1651, 0.8739, 0.6355], ["Si", 0.2021, 0.824, 0.7919], ["O", 0.7278, 0.4963, 0.6717], ["O", 0.7606, 0.0018, 0.8845], ["O", 0.2725, 0.5906, 0.9656], ["Si", 0.8849, 0.1613, 0.8826], ["O", 0.3213, 0.1629, 0.9648], ["O", 0.8118, 0.0258, 0.688], ["Si", 0.8284, 0.5254, 0.9485], ["Si", 0.3756, 0.9093, 0.9299], ["Si", 0.2847, 0.4367, 0.7683], ["O", 0.8671, 0.3874, 0.7552], ["Si", 0.4429, 0.1234, 0.7819], ["O", 0.5659, 0.2738, 0.8928], ["Ti", 0.1707, 0.9981, 0.6604], ["O", 0.2099, 0.7907, 0.8261], ["O", 0.4807, 0.1611, 0.6866], ["O", 0.2275, 0.2842, 0.7518], ["O", 0.9109, 0.71, 0.8262], ["O", 0.4532, 0.4453, 0.9616], ["Si", 0.6923, 0.8539, 0.7674], ["Ti", 0.7503, 0.3783, 0.8868], ["Ti", 0.525, 0.7593, 0.6636], ["O", 0.6787, 0.8129, 0.9623], ["O", 0.7602, 0.4407, 0.8508], ["Ti", 0.2155, 0.6085, 0.8149], ["O", 0.7503, 0.502, 0.7853], ["O", 0.9687, 0.191, 0.7277], ["O", 0.2214, 0.9203, 0.6896], ["O", 0.3951, 0.677, 0.6369], ["O", 0.1872, 0.3707, 0.6395], ["Ti", 0.1146, 0.4638, 0.6688], ["O", 0.385, 0.1943, 0.803], ["O", 0.3835, 0.6267, 0.8246], ["O", 0.9427, 0.3668, 0.6876], ["O", 0.5819, 0.7781, 0.7406], ["O", 0.7422, 0.0172, 0.7655], ["O", 0.3242, 0.2615, 0.8619], ["O", 0.1726, 0.4454, 0.789], ["O", 0.4974, 0.8834, 0.9163], ["Ti", 0.2493, 0.1542, 0.8309], ["O", 0.3489, 0.8012, 0.7301], ["Ti", 0.8317, 0.1888, 0.706], ["O", 0.7112, 0.1893, 0.6712], ["Si", 0.9777, 0.8392, 0.8491], ["O", 0.4573, 0.4054, 0.6877], ["O", 0.3245, 0.2665, 0.9163], ["Ti", 0.773, 0.2003, 0.7723], ["O", 0.4252, 0.9714, 0.9613], ["O", 0.9738, 0.5618, 0.9641], ["O", 0.8245, 0.2651, 0.8897], ["O", 0.4868, 0.9235, 0.6757], ["O", 0.6819, 0.1668, 0.7268], ["Si", 0.746, 0.8494, 0.8858], ["Si", 0.5884, 0.5104, 0.6671], ["O", 0.186, 0.68, 0.7803], ["Ti", 0.255, 0.8737, 0.8659], ["O", 0.1794, 0.2972, 0.9601], ["Si", 0.8148, 0.8187, 0.9487], ["O", 0.5027, 0.4558, 0.6367], ["O", 0.3196, 0.5504, 0.7426], ["O", 0.1776, 0.6421, 0.6788], ["O", 0.6046, 0.7727, 0.7953], ["O", 0.0864, 0.4614, 0.9264], ["O", 0.8811, 0.2089, 0.9609], ["O", 0.2321, 0.7534, 0.931], ["O", 0.821, 0.8218, 0.7658], ["O", 0.3329, 0.9925, 0.9064], ["Si", 0.9611, 0.8204, 0.7565], ["O", 0.8142, 0.6681, 0.9596], ["Ti", 0.3798, 0.1812, 0.8894], ["Ti", 0.5607, 0.2406, 0.7223], ["O", 0.4945, 0.0706, 0.6332], ["O", 0.2889, 0.164, 0.6405], ["O", 0.9908, 0.9775, 0.6402], ["O", 0.3452, 0.6107, 0.9107]]}, "definitions": "The barrier for holes is the channel's valence edge less the insulator's, and that for electrons is the insulator's conduction edge less the channel's. By our own rule, the glass's valence edge passes over one filled level for every 20 anions, which in oxides usually puts it 0.2 to 0.7 eV under the highest, and with nitrogen can put it further. Its conduction edge passes over up to as many empty levels that are spread over fewer than ten atoms.", "run_times": ["r²SCAN and HSE06 on the channel's crystal (4 atoms): 11 s on 16 vCPUs (Intel Xeon).", "melt, quench and vibrations of the glass with PET-MAD, 6 runs (108 atoms): 1,523 to 1,794 s each on 4 vCPUs (AMD EPYC).", "r²SCAN relaxation of the glass in the DFT code, 6 runs (108 atoms): 120 to 545 s each on 16 vCPUs (AMD EPYC, Intel Xeon).", "levels of the glass in the DFT code, once with HSE06 and twice with dielectric-dependent PBE0, 6 runs (108 atoms): 301 to 599 s each on 16 vCPUs (AMD EPYC, Intel Xeon).", "melt and quench of the insulator on the channel with PET-MAD, 10 runs (291 atoms): 601 to 1,738 s each on 16 vCPUs (AMD EPYC, Intel Xeon).", "r²SCAN relaxation of the stack in the DFT code, 10 runs (381 atoms): 398 to 721 s each on 16 vCPUs (AMD EPYC, Intel Xeon)."]}